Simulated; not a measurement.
{"formula": "Eu3Ir4Ge4", "space_group": "I-43m", "property": "Mössbauer parameters", "of": {"nucleus": "151Eu"}, "method": {"name": "r²SCAN", "program": "dft", "known_error": "In our tests its isomer shifts missed 26 measured ones by 1.3 mm/s on average, of a range of 14."}, "notes": ["The parameters are for atoms at rest. Velocities are for the γ ray of 21.54 keV. The coupling is eQVzz, for the ground level's tabulated quadrupole moment Q of +903 mb (Stone, IAEA, INDC(NDS)-0833, 2021).", "The isomer shift is against EuF₃, from the density at the nucleus by a straight line that is fitted to the measured shifts of 26 sites. It spreads the shifts of Eu(II) about half as widely again as they are measured. For Eu(III) it has held only in oxides and a fluoride. Beside Cl and Br, r²SCAN left that ion partly divalent, and its shift 4 mm/s too low. We haven't compared this nucleus's calculated couplings with measured ones.", "Spin–orbit coupling is left out, which can move the gradients at and beside Eu and Ir. In our tests it moved some heavy elements' by next to nothing, and Bi's in Bi₂Se₃ by over half.", "The gradients are those of the magnetic state, whose order, uneven filling of the orbitals or slight distortion can give a site a gradient or an asymmetry that the structure's symmetry forbids.", "In a metal, Eu that is really trivalent or of intermediate valence can come out too nearly divalent, with a shift that is several mm/s too low.", "A range runs over a site's atoms, which the magnetic state makes differ.", "The remaining notes are on the crystal's structure and ground state.", "r²SCAN puts Eu's filled 4f levels too high, which narrows the gap of a compound of divalent Eu or closes it, and its volume can be 5% too small.", "r²SCAN can choose the wrong magnetic order in a metal."], "caution": "The crystal's structure or ground state is in some doubt; see the notes after the results.", "values": {"sites": {"Eu": {"isomer_shift_mm_per_s": -8.4, "quadrupole_coupling_mm_per_s": -41.36, "Vzz_1e21_V_per_m2": -32.9, "asymmetry": {"from": 0.0, "to": 0.02}, "Vzz_axis": "along ⟨100⟩"}}}, "structure": {"cell": {"a": 7.649}, "sites": [["Eu", "6b", 0, 0.5, 0.5], ["Ir", "8c", 0.1324, 0.1324, 0.1324], ["Ge", "8c", 0.3117, 0.3117, 0.3117]], "relaxed_in": "r²SCAN", "starting_structure": "a calculated one from the Materials Project"}, "ground_state": {"method": "r²SCAN", "program": "dft", "energy_above_hull_meV_per_atom": 7, "magnetic_order": "antiferromagnetic", "kind_of_order_is_decided_in_this_method": false}, "notes_on_the_results": {"notes": ["No hyperfine field is given, since in our tests at Eu and Gd its contact part was 3 to 8 times the whole measured field.", "The remaining notes are on the crystal's structure and ground state.", "The magnetic order is undecided, since the lowest states are too close to rank with confidence.", "Spin–orbit coupling takes the ground state's density of states at the Fermi level from 0.76 to 1.02 per eV per atom. So large a change may come from a sharp peak, and is then unreliable."]}, "run_times": {"this_property": ["r²SCAN single point with electric field gradients, 2 runs (22 atoms, spin-polarised): 3.0 min (256 k-points) and 4.5 min (500 k-points) on 16 vCPUs (AMD EPYC)."]}}